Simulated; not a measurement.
{"series": "desorption of a group V dimer, as the top layers change (reaction: 2 Bi (top layer) → Bi₂(g) + a dimer vacancy; crystal: Si; face: (001)-2×1; cover of the other sites: none; strain: strained by +3.0% in its plane; at the two atoms of one dimer (bare Bi and bare Bi))", "what_changes": "the top layers", "about": "These values are gathered from the members' own records, and the series may have further members that aren't given here. A pair of members is compared in the methods that have both. The methods disagree on it if two put it in opposite orders, each by more than any stated margin, and it's otherwise too close to tell if one is within that margin. Signs are counted likewise. A percentage is null where the mean size is within the margin. Agreement between methods doesn't show that they're right.", "quantities": [{"quantity": "the reaction energy, in eV", "methods_and_checks": ["Plane-wave PAW DFT on slabs in the DFT code, with no zero-point terms. A learned potential proposed the structures, r²SCAN+rVV10 converged them, and any other method is a single point on those. This sort of step hasn't been checked against measurements. Where 17 of our saddles' energies from the gas were set against experiments, mostly for small molecules on silicon and metals, r²SCAN+rVV10 was off by 0.38 eV on average (70% of their mean size), and too low in 16. On the same structures the error was 0.30 eV (55%) in rev-vdW-DF2, 0.28 eV (51%) in RPBE. RPBE has no dispersion term, so can put a state that dispersion binds, as it does a large adsorbed molecule, far too high. The methods' agreement is therefore also counted without it."], "members": [{"member": "one whole layer of the element that leaves", "note": "Its own record lists a doubt.", "r²SCAN+rVV10": 5.0, "HSE06-D3(BJ)": 5.85, "rev-vdW-DF2": 4.26, "RPBE": 3.07, "ωB97M-V": 5.72}, {"member": "the crystal's own", "note": "Its own record lists a doubt.", "r²SCAN+rVV10": 5.96, "HSE06-D3(BJ)": 6.5, "rev-vdW-DF2": 5.47, "RPBE": 4.71}], "agreement": {"margin": 0.03, "all methods but RPBE": {"on_each_member's_sign": {"agree": 2, "disagree": 0}, "on_each_pair's_order": {"agree": 1, "disagree": 0}}, "all methods": {"on_each_member's_sign": {"agree": 2, "disagree": 0}, "on_each_pair's_order": {"agree": 1, "disagree": 0}}, "HSE06-D3(BJ) against r²SCAN+rVV10": {"on_each_member's_sign": {"agree": 2, "disagree": 0}, "on_each_pair's_order": {"agree": 1, "disagree": 0}, "mean_difference": 0.695, "mean_absolute_difference_as_percent_of_the_mean_size": 12.7, "mean_absolute_difference_in_changes_between_members_as_percent_of_their_mean_size": 32.3}, "rev-vdW-DF2 against r²SCAN+rVV10": {"on_each_member's_sign": {"agree": 2, "disagree": 0}, "on_each_pair's_order": {"agree": 1, "disagree": 0}, "mean_difference": -0.615, "mean_absolute_difference_as_percent_of_the_mean_size": 11.2, "mean_absolute_difference_in_changes_between_members_as_percent_of_their_mean_size": 26.0}, "RPBE against r²SCAN+rVV10": {"on_each_member's_sign": {"agree": 2, "disagree": 0}, "on_each_pair's_order": {"agree": 1, "disagree": 0}, "mean_difference": -1.59, "mean_absolute_difference_as_percent_of_the_mean_size": 29.0, "mean_absolute_difference_in_changes_between_members_as_percent_of_their_mean_size": 70.8}}}]}